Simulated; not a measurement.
{"formula": "ScAg8", "space_group": "I4/mmm", "property": "relaxed structure and formation energy", "method": {"name": "r²SCAN", "program": "dft", "known_error": "On alloys and other crystals with few anions or none in our tests, it missed measured formation enthalpies by 0.05 eV per atom and volumes by 1.5% on average. Its competing phases and elements may have used any of our builds. Put on one zero, their energies agreed within 0.13 meV per atom in nine of ten, but about one magnetic run in fifty ended in another state."}, "notes": ["The hull is built from a list of measured and predicted phases of these elements, in the same method. Most of those were relaxed by a learned potential and then loosely by DFT, which in a few left the potential's cell as it was.", "In our tests the cohesive energies of 22 transition metals missed by 0.4 eV per atom on average, and a compound carries its elements' errors in proportion.", "The states at the Fermi level are averaged over about 0.1 eV.", "A label such as Ag1 counts that element's sites, in the structure's order.", "The formation energy is relative to hcp Sc (ferromagnetic in r²SCAN, unlike the real metal; the moments lower that metal by about 40 meV per Sc atom) and fcc Ag.", "Our list of phases has no other structure of this formula, so none was compared."], "caution": "Some of these results are doubtful; see the notes after them.", "values": {"formation_energy_eV_per_atom": -0.048, "energy_above_hull_meV_per_atom": 56, "cohesive_energy_eV_per_atom": 3.05, "band_gap_eV": 0.0, "states_at_fermi_level_per_eV_per_atom": 0.4, "unenhanced_sommerfeld_coefficient_mJ_per_K2_per_mol_of_atoms": 0.95, "density_g_per_cm3": 9.46, "volume_Å3_per_atom": 17.71, "magnetic_order": "none", "dimensions_of_bonding": 3, "is_polar": false, "nearest_neighbours_Å": {"Ag–Ag": 2.9, "Sc–Ag": 2.92}, "neighbours": {"Sc": "12 Ag (4 at 2.92 and 8 at 2.94 Å) [cuboctahedron]", "Ag1": "10 Ag (4 at 2.91 and 6 at 2.93 Å) and 2 Sc at 2.94 Å [cuboctahedron]", "Ag2": "11 Ag at 2.90 to 2.93 Å and 1 Sc at 2.92 Å [cuboctahedron]"}, "lowest_mixture_of_other_formulas": [{"formula": "ScAg4", "space_group": "I4/m", "share_of_atoms": 0.556, "formation_energy_eV_per_atom": -0.187, "structure_is_from": "the Materials Project"}, {"formula": "Ag", "share_of_atoms": 0.444}], "energy_above_that_mixture_meV_per_atom": 56}, "structure": {"cell": {"a": 8.753, "c": 4.161}, "sites": [["Sc", "2a", 0, 0, 0], ["Ag", "8h", 0.3324, 0.3324, 0], ["Ag", "8i", 0.3341, 0, 0]], "relaxed_in": "r²SCAN", "before_relaxation": {"source": "a calculated one from the Alexandria database", "space_group": "I4/mmm", "cell": {"a": 10.267, "c": 3.163}, "sites": [["Sc", "2a", 0, 0, 0], ["Ag", "8h", 0.3325, 0.3325, 0], ["Ag", "8i", 0.3324, 0, 0]]}}, "notes_on_the_results": {"notes": ["DFT reaches this structure both by itself and after a learned potential has taken the relaxation's first steps. No distortion of lower symmetry was looked for, except any that an order of spins or orbitals brings, so the crystal may be unstable against one.", "The crystal's relaxation moved far from the starting structure.", "The relaxed crystal is itself among the listed phases, one from Alexandria.", "No lower state came from starting with parallel or opposed spins."]}, "run_times": {"relaxation_and_ground_state": ["The learned potential PET-MAD, first guess at the structure, which DFT may not use (9 atoms): 14 s on 4 vCPUs (Intel Xeon).", "r²SCAN single point, 8 runs: from 14 s (9 atoms, 81 k-points, spin-polarised) to 42 s (18 atoms, 96 k-points, spin-polarised, light settings) on 4 vCPUs (Intel Xeon), summing to 2.9 min.", "r²SCAN single point, 2 runs (18 atoms, 96 k-points, spin-polarised, light settings): 8 to 23 s each on 16 vCPUs.", "r²SCAN relaxation, 2 runs (9 atoms): 6 s (648 k-points, 5 steps) and 14 s (320 k-points, 6 steps) on 16 vCPUs.", "r²SCAN relaxation, 3 runs (9 atoms, 81 k-points): from 10 s (2 steps) to 98 s (spin-polarised, 14 steps) on 4 vCPUs (Intel Xeon), summing to 2.8 min.", "r²SCAN single point with band energies (9 atoms, 320 k-points, bands at 145 k-points): 12 s on 16 vCPUs (Intel Xeon).", "Together these used 41 vCPU-minutes."]}}